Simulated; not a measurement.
{"formula": "CsLiSeO3·2H2O", "space_group": "Cm", "property": "refractive index and optical absorption", "method": {"name": "r²SCAN by independent particles, moved to HSE06's gap, without excitons, local fields, phonons or spin–orbit coupling", "program": "dft", "known_error": "In our tests on 54 crystals with direct gaps over 1.2 eV, it missed the refractive index measured below the gap by 3% on average, while Abbe numbers were about a quarter too high, and absorption near the edge was often only half the measured."}, "notes": ["Coordinates of k are in the reciprocal axes of the conventional cell.", "The remaining notes are on the crystal's structure and ground state.", "The gap in r²SCAN is typically 20 to 30% too narrow, by our tests."], "values": {"refractive_index_at_long_wavelengths": 1.6, "electronic_permittivity": 2.57, "refractive_index_at_589_nm": 1.62, "refractive_index_at_589_nm_by_polarisation": {"nearly perpendicular to the ab plane": 1.58, "at 10° from a": 1.64, "along b": 1.65}, "birefringence_at_long_wavelengths": 0.061, "birefringence_at_589_nm": 0.067, "abbe_number": 48, "onset_of_direct_absorption_at_1_per_μm_eV": 6.28, "onset_above_band_gap_eV": 0.36, "onset_of_direct_absorption_at_10_per_μm_eV": 6.4, "direct_absorption_at_589_nm_per_μm": 0, "efficiency_of_an_ideal_solar_cell_0.5_μm_thick_by_direct_absorption_percent": 0.0}, "structure": {"cell": {"a": 12.145, "b": 5.839, "c": 4.677, "beta": 105.83}, "sites": [["Cs", "2a", 0, 0, 0], ["Li", "2a", 0.3129, 0, 0.3549], ["H", "2a", 0.5222, 0, 0.4288], ["H", "2a", 0.5226, 0, 0.7709], ["H", "4b", 0.2277, 0.1296, 0.7684], ["Se", "2a", 0.7316, 0, 0.2779], ["O", "2a", 0.2118, 0, 0.6275], ["O", "2a", 0.4729, 0, 0.5653], ["O", "2a", 0.5867, 0, 0.1444], ["O", "4b", 0.2726, 0.2722, 0.1065]], "relaxed_in": "r²SCAN", "starting_structure": "a calculated one from the Open Quantum Materials Database"}, "ground_state": {"method": "r²SCAN", "program": "dft", "energy_above_hull_meV_per_atom": 0, "magnetic_order": "none"}, "notes_on_the_results": {"notes": ["Every transition is moved up by 0.96 eV, which makes the least direct gap 6.28 eV, as in HSE06. The band gap in HSE06 is 5.91 eV, and without phonons nothing is absorbed between the two.", "The transition across r²SCAN's least direct gap, at the zone-boundary point k = (0.5, 0.5, 0), is allowed: its Kane energy 2|p|²/m is 1.10 eV, as a mean over polarisations.", "Some polarisation reaches 1 per μm at 6.28 eV, and at 6.37 eV all of them do, a spread of 0.09 eV. The first polarisation lies along b and the last at 7° from c, 90° apart.", "Up to 13 eV, the mean ε₂, smoothed by 0.1 eV, has 6 peaks, of which the lowest in energy and the most prominent are 1.7 at 6.6 eV, 2.2 at 7.3 eV, 1.7 at 8.3 eV and 2.5 at 11.7 eV.", "The onsets share the error of HSE06's gap. In our tests on crystals other than halides to which it gave 4 to 6 eV, HSE06 missed 14 measured band gaps by 0.4 eV on average, nearly always too narrow, and 28 edges of absorption by as much, either way."]}, "run_times": {"this_property": ["HSE06 single point with band energies (12 atoms, 32 k-points, bands at 6 k-points): 12 s on 16 vCPUs (AMD EPYC).", "r²SCAN single point with independent-particle optics (12 atoms, 120 k-points, 60-point k-mesh for the optics, 67 bands, k·p interpolation between the k-points): 30 s on 4 vCPUs (AMD EPYC).", "r²SCAN single point with independent-particle optics (12 atoms, 120 k-points, 1 k-point for the optics, 23 empty bands): 17 s on 4 vCPUs (AMD EPYC).", "Together these used 6.3 vCPU-minutes."]}}